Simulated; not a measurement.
{"material": "monolayer Bi₂Te₃ on Sb(01-12)", "family": "contacts to monolayer semiconductors", "design": {"channel": "Bi2Te3", "contact": "Sb", "face": "(01-12)"}, "system": "monolayer Bi₂Te₃ on Sb(01-12)", "channel": "Bi₂Te₃", "contact": "Sb", "contact_structure": "arsenic type", "contact_face": "(01-12)", "method": "One unstrained sheet on a slab of the contact, relaxed in r²SCAN+rVV10 by our DFT code, with 0.1 eV of Gaussian smearing, from a structure that the learned potential PET-MAD had chosen and relaxed. The Fermi level and the electrostatic potential are from r²SCAN+rVV10 single points in our DFT code. The work of separation is from r²SCAN+rVV10 single points on the whole and its two parts, in our DFT code. The free sheet's HSE06 band edges, from our DFT code, with spin–orbit shifts from HSE06 runs with and without the coupling in our DFT code, are placed by the electrostatic potential at the sheet's innermost atoms. The values are the cells' weighted mean. The check against measurements used spin–orbit shifts from r²SCAN+rVV10 in VASP, and wasn't repeated with the shifts that are used here.", "check_against_measurements": {"summary": "Against published spectra of 18 monolayers on clean conductors (such as those of Bruix et al.), hole barriers were 0.20 eV off (root mean square, and 0.64 at worst), and the change from one channel to another 0.13 eV off, while three monolayer transistors' electron barriers (Xing et al. and Liu et al.) were 0.16 to 0.63 eV under the calculated ones. The change from one contact to another is much less sure: in those spectra it was 0.23 eV off, no better than predicting no change (0.20), and in devices, mostly of thicker flakes that were calculated as one sheet, it was 0.34 eV off against 0.42, a gain that rests on one laboratory's series, with only 5 of 14 large calculated changes measured at half their size or more. One more measured contact gave no result, as its relaxation didn't settle. A later comparison, with one spectrum each of MoSSe, WSSe, PtTe₂, phosphorene, arsenene and PbI₂ (such as that of Sakano et al.), was worse: their hole barriers were 0.38 eV off (0.73 for phosphorene), and a change of channel 0.41 eV, against 0.73 for predicting none. Beyond those, only the dichalcogenides of Mo and W, PtSe₂, InSe and GaSe were compared. The other properties, the metallic compounds and most of the other contacts weren't.", "properties": {"electron barrier": {"bar": "missed, with an error of 0.23 eV in a change of contact in spectra, against 0.20 for predicting no change, though it met the bar in devices and, over all the spectra, for a change of channel", "least_change_taken_as_resolved": "0.45 eV"}, "hole barrier": {"bar": "missed, with an error of 0.23 eV in a change of contact in spectra, against 0.20 for predicting no change, though it met the bar in devices and, over all the spectra, for a change of channel", "least_change_taken_as_resolved": "0.45 eV"}}, "failed": {"a barrier's change between two contacts, against spectra": "an error in a change of 0.23 eV, against a bar of 0.40 and 0.20 for predicting no change, though it beat that against devices"}}, "limits": "This is an ideal, clean and static contact to an undoped sheet, unlike a metal that is evaporated straight onto one. The free sheet's edges are moved rigidly, which leaves out the contact's screening of the gap and the mixing of their states. Barriers read from transistors can be far lower. Only pure Fe, Co and Ni have spin, and no charge density wave is looked for, though a contact's free top layer can relax into one. The sheet can shift one thin slab's work function by up to about 0.3 eV.", "caution": "Some of these results are doubtful; see the notes after them.", "definitions": "The electron barrier is the sheet's conduction edge less the Fermi level, and the hole barrier the Fermi level less its valence edge. The spacing is between the two facing planes of atoms. The work of separation parts the two without letting either relax.", "free_sheet": {"structure": "quintuple layer", "lattice_A": [4.372, 4.372], "ionisation_energy_eV": 5.577, "electron_affinity_eV": 5.139}, "values": {"electron_barrier_eV": -0.732, "hole_barrier_eV": 1.17, "work_function_of_slab_underside_eV": 4.303, "vacuum_level_change_on_adding_sheet_eV": 0.125, "rigid_work_of_separation_J_per_m2": 0.333, "spacing_between_outer_planes_A": 3.412}, "cells": [{"contact_thickness": "8 planes", "contact_strains": [0.0103, 0.0028], "area_A2": 99.32, "weight": 0.5, "values": {"electron_barrier_eV": -0.744, "hole_barrier_eV": 1.182, "work_function_of_slab_underside_eV": 4.271, "vacuum_level_change_on_adding_sheet_eV": 0.142, "rigid_work_of_separation_J_per_m2": 0.324, "spacing_between_outer_planes_A": 3.432}, "largest_force_eV_per_A": 0.015, "structure_from_learned_potential": {"cell_A": [[4.372, 0.0, 0.0], [-0.0, 22.718, 0.0], [0.0, 0.0, 34.174]], "symbols": ["Bi", "Bi", "Te", "Te", "Te", "Bi", "Bi", "Te", "Te", "Te", "Bi", "Bi", "Te", "Te", "Te", "Bi", "Bi", "Te", "Te", "Te", "Bi", "Bi", "Te", "Te", "Te", "Bi", "Bi", "Te", "Te", "Te", "Sb", "Sb", "Sb", "Sb", "Sb", "Sb", "Sb", "Sb", "Sb", "Sb", "Sb", "Sb", "Sb", "Sb", "Sb", "Sb", "Sb", "Sb", "Sb", "Sb", "Sb", "Sb", "Sb", "Sb", "Sb", "Sb", "Sb", "Sb", "Sb", "Sb", "Sb", "Sb", "Sb", "Sb", "Sb", "Sb", "Sb", "Sb", "Sb", "Sb"], "positions_A": [[0.168, 0.368, 25.444], [0.168, 2.909, 21.312], [2.351, 1.636, 23.353], [0.167, 0.366, 19.602], [0.165, 2.898, 27.171], [2.354, 4.152, 25.45], [2.354, 6.682, 21.313], [4.538, 5.424, 23.356], [2.349, 4.169, 19.564], [2.351, 6.683, 27.174], [0.167, 7.943, 25.456], [0.17, 10.46, 21.323], [2.353, 9.206, 23.357], [0.165, 7.936, 19.567], [0.165, 10.474, 27.167], [2.354, 11.737, 25.444], [2.353, 14.279, 21.301], [4.537, 13.0, 23.346], [2.352, 11.738, 19.597], [2.352, 14.256, 27.17], [0.168, 15.516, 25.444], [0.168, 18.039, 21.305], [2.354, 16.786, 23.364], [0.162, 15.542, 19.551], [0.165, 18.041, 27.173], [2.352, 19.3, 25.453], [2.356, 21.807, 21.328], [4.539, 20.564, 23.368], [2.352, 19.292, 19.564], [2.351, 21.832, 27.171], [0.008, 18.35, 16.149], [0.006, 13.791, 16.151], [0.005, 9.273, 16.147], [0.006, 4.713, 16.149], [0.006, 0.189, 16.13], [2.192, 2.782, 16.149], [2.192, 20.97, 16.149], [2.194, 16.42, 16.151], [2.193, 11.854, 16.131], [2.191, 7.344, 16.148], [2.186, 16.102, 13.28], [2.186, 11.559, 13.28], [2.186, 7.015, 13.28], [2.186, 2.471, 13.28], [2.186, 20.646, 13.28], [0.0, 0.517, 13.273], [0.0, 18.691, 13.273], [0.0, 14.147, 13.273], [0.0, 9.604, 13.273], [0.0, 5.06, 13.273], [0.0, 14.03, 9.858], [0.0, 9.486, 9.858], [0.0, 4.943, 9.858], [0.0, 0.399, 9.858], [0.0, 18.574, 9.858], [2.186, 21.162, 9.858], [2.186, 16.619, 9.858], [2.186, 12.075, 9.858], [2.186, 7.532, 9.858], [2.186, 2.988, 9.858], [2.186, 11.958, 7.011], [2.186, 7.414, 7.011], [2.186, 2.871, 7.011], [2.186, 21.045, 7.011], [2.186, 16.502, 7.011], [0.0, 19.09, 7.0], [0.0, 14.547, 7.0], [0.0, 10.003, 7.0], [0.0, 5.46, 7.0], [0.0, 0.916, 7.0]]}, "structure_after_dft": {"cell_A": [[4.372, 0.0, 0.0], [-0.0, 22.718, 0.0], [0.0, 0.0, 34.174]], "symbols": ["Bi", "Bi", "Te", "Te", "Te", "Bi", "Bi", "Te", "Te", "Te", "Bi", "Bi", "Te", "Te", "Te", "Bi", "Bi", "Te", "Te", "Te", "Bi", "Bi", "Te", "Te", "Te", "Bi", "Bi", "Te", "Te", "Te", "Sb", "Sb", "Sb", "Sb", "Sb", "Sb", "Sb", "Sb", "Sb", "Sb", "Sb", "Sb", "Sb", "Sb", "Sb", "Sb", "Sb", "Sb", "Sb", "Sb", "Sb", "Sb", "Sb", "Sb", "Sb", "Sb", "Sb", "Sb", "Sb", "Sb", "Sb", "Sb", "Sb", "Sb", "Sb", "Sb", "Sb", "Sb", "Sb", "Sb"], "positions_A": [[0.168, 0.366, 25.406], [0.168, 2.92, 21.33], [2.353, 1.643, 23.362], [0.173, 0.397, 19.6], [0.166, 2.874, 27.148], [2.353, 4.151, 25.449], [2.351, 6.671, 21.358], [4.537, 5.423, 23.402], [2.352, 4.178, 19.593], [2.355, 6.68, 27.165], [0.168, 7.941, 25.453], [0.171, 10.438, 21.349], [2.357, 9.196, 23.387], [0.164, 7.912, 19.612], [0.167, 10.498, 27.133], [2.354, 11.744, 25.412], [2.354, 14.26, 21.279], [4.537, 12.998, 23.329], [2.359, 11.692, 19.605], [2.354, 14.276, 27.102], [0.167, 15.525, 25.377], [0.167, 18.036, 21.266], [2.355, 16.78, 23.318], [0.165, 15.523, 19.529], [0.169, 18.038, 27.105], [2.354, 19.302, 25.396], [2.357, 21.825, 21.32], [4.542, 20.566, 23.344], [2.355, 19.317, 19.547], [2.354, 21.813, 27.115], [0.001, 18.344, 16.165], [-0.003, 13.796, 16.154], [-0.002, 9.265, 16.147], [-0.001, 4.707, 16.158], [-0.005, 0.174, 16.12], [2.184, 2.821, 16.122], [2.182, 21.003, 16.118], [2.187, 16.46, 16.136], [2.183, 11.91, 16.095], [2.185, 7.377, 16.121], [2.186, 16.102, 13.222], [2.186, 11.559, 13.222], [2.186, 7.015, 13.222], [2.186, 2.471, 13.222], [2.186, 20.646, 13.222], [0.0, 0.517, 13.231], [0.0, 18.691, 13.231], [0.0, 14.147, 13.231], [0.0, 9.604, 13.231], [0.0, 5.06, 13.231], [0.0, 14.03, 9.961], [0.0, 9.486, 9.961], [0.0, 4.943, 9.961], [0.0, 0.399, 9.961], [0.0, 18.574, 9.961], [2.186, 21.162, 9.938], [2.186, 16.619, 9.938], [2.186, 12.075, 9.938], [2.186, 7.532, 9.938], [2.186, 2.988, 9.938], [2.186, 11.958, 7.046], [2.186, 7.414, 7.046], [2.186, 2.871, 7.046], [2.186, 21.045, 7.046], [2.186, 16.502, 7.046], [0.0, 19.09, 7.051], [0.0, 14.547, 7.051], [0.0, 10.003, 7.051], [0.0, 5.46, 7.051], [0.0, 0.916, 7.051]]}}, {"contact_thickness": "10 planes", "contact_strains": [0.0103, 0.0028], "area_A2": 99.32, "weight": 0.5, "values": {"electron_barrier_eV": -0.72, "hole_barrier_eV": 1.158, "work_function_of_slab_underside_eV": 4.335, "vacuum_level_change_on_adding_sheet_eV": 0.108, "rigid_work_of_separation_J_per_m2": 0.341, "spacing_between_outer_planes_A": 3.392}, "largest_force_eV_per_A": 0.039, "structure_from_learned_potential": {"cell_A": [[4.372, 0.0, 0.0], [-0.0, 22.718, 0.0], [0.0, 0.0, 37.157]], "symbols": ["Bi", "Bi", "Te", "Te", "Te", "Bi", "Bi", "Te", "Te", "Te", "Bi", "Bi", "Te", "Te", "Te", "Bi", "Bi", "Te", "Te", "Te", "Bi", "Bi", "Te", "Te", "Te", "Bi", "Bi", "Te", "Te", "Te", "Sb", "Sb", "Sb", "Sb", "Sb", "Sb", "Sb", "Sb", "Sb", "Sb", "Sb", "Sb", "Sb", "Sb", "Sb", "Sb", "Sb", "Sb", "Sb", "Sb", "Sb", "Sb", "Sb", "Sb", "Sb", "Sb", "Sb", "Sb", "Sb", "Sb", "Sb", "Sb", "Sb", "Sb", "Sb", "Sb", "Sb", "Sb", "Sb", "Sb", "Sb", "Sb", "Sb", "Sb", "Sb", "Sb", "Sb", "Sb", "Sb", "Sb"], "positions_A": [[0.158, 0.37, 28.414], [0.155, 2.926, 24.296], [2.34, 1.638, 26.336], [0.152, 0.379, 22.562], [0.155, 2.897, 30.148], [2.343, 4.149, 28.425], [2.346, 6.688, 24.299], [4.529, 5.423, 26.338], [2.339, 4.174, 22.539], [2.34, 6.681, 30.157], [0.157, 7.946, 28.444], [0.161, 10.456, 24.311], [2.341, 9.205, 26.343], [0.155, 7.942, 22.542], [0.154, 10.478, 30.145], [2.344, 11.742, 28.417], [2.342, 14.286, 24.27], [4.526, 13.006, 26.324], [2.341, 11.727, 22.574], [2.342, 14.262, 30.145], [0.158, 15.518, 28.415], [0.159, 18.039, 24.27], [2.344, 16.788, 26.331], [0.152, 15.532, 22.505], [0.154, 18.044, 30.15], [2.342, 19.304, 28.433], [2.346, 21.804, 24.299], [4.527, 20.567, 26.335], [2.343, 19.301, 22.522], [2.34, 21.833, 30.146], [0.008, 18.333, 19.238], [0.004, 13.793, 19.238], [0.004, 9.261, 19.225], [0.006, 4.696, 19.234], [0.005, 0.156, 19.224], [2.192, 2.792, 19.186], [2.192, 20.961, 19.199], [2.195, 16.439, 19.198], [2.191, 11.883, 19.182], [2.191, 7.356, 19.179], [2.186, 16.102, 16.252], [2.186, 11.559, 16.252], [2.186, 7.015, 16.252], [2.186, 2.471, 16.252], [2.186, 20.646, 16.252], [0.0, 0.517, 16.256], [0.0, 18.691, 16.256], [0.0, 14.147, 16.256], [0.0, 9.604, 16.256], [0.0, 5.06, 16.256], [0.0, 14.03, 13.148], [0.0, 9.486, 13.148], [0.0, 4.943, 13.148], [0.0, 0.399, 13.148], [0.0, 18.574, 13.148], [2.186, 21.162, 13.103], [2.186, 16.619, 13.103], [2.186, 12.075, 13.103], [2.186, 7.532, 13.103], [2.186, 2.988, 13.103], [2.186, 11.958, 9.941], [2.186, 7.414, 9.941], [2.186, 2.871, 9.941], [2.186, 21.045, 9.941], [2.186, 16.502, 9.941], [0.0, 19.09, 9.935], [0.0, 14.547, 9.935], [0.0, 10.003, 9.935], [0.0, 5.46, 9.935], [0.0, 0.916, 9.935], [0.0, 9.886, 7.027], [0.0, 5.342, 7.027], [0.0, 0.799, 7.027], [0.0, 18.973, 7.027], [0.0, 14.429, 7.027], [2.186, 17.018, 7.0], [2.186, 12.475, 7.0], [2.186, 7.931, 7.0], [2.186, 3.387, 7.0], [2.186, 21.562, 7.0]]}, "structure_after_dft": {"cell_A": [[4.372, 0.0, 0.0], [-0.0, 22.718, 0.0], [0.0, 0.0, 37.157]], "symbols": ["Bi", "Bi", "Te", "Te", "Te", "Bi", "Bi", "Te", "Te", "Te", "Bi", "Bi", "Te", "Te", "Te", "Bi", "Bi", "Te", "Te", "Te", "Bi", "Bi", "Te", "Te", "Te", "Bi", "Bi", "Te", "Te", "Te", "Sb", "Sb", "Sb", "Sb", "Sb", "Sb", "Sb", "Sb", "Sb", "Sb", "Sb", "Sb", "Sb", "Sb", "Sb", "Sb", "Sb", "Sb", "Sb", "Sb", "Sb", "Sb", "Sb", "Sb", "Sb", "Sb", "Sb", "Sb", "Sb", "Sb", "Sb", "Sb", "Sb", "Sb", "Sb", "Sb", "Sb", "Sb", "Sb", "Sb", "Sb", "Sb", "Sb", "Sb", "Sb", "Sb", "Sb", "Sb", "Sb", "Sb"], "positions_A": [[0.156, 0.372, 28.429], [0.156, 2.924, 24.344], [2.341, 1.642, 26.387], [0.161, 0.396, 22.612], [0.154, 2.879, 30.173], [2.341, 4.153, 28.464], [2.34, 6.67, 24.358], [4.526, 5.419, 26.418], [2.341, 4.171, 22.601], [2.344, 6.683, 30.184], [0.156, 7.943, 28.469], [0.159, 10.44, 24.362], [2.346, 9.192, 26.4], [0.153, 7.92, 22.619], [0.156, 10.495, 30.148], [2.344, 11.745, 28.422], [2.344, 14.265, 24.287], [4.526, 12.999, 26.348], [2.348, 11.698, 22.618], [2.344, 14.27, 30.122], [0.157, 15.526, 28.396], [0.157, 18.04, 24.289], [2.345, 16.78, 26.342], [0.155, 15.53, 22.541], [0.158, 18.038, 30.126], [2.343, 19.307, 28.419], [2.345, 21.823, 24.334], [4.53, 20.572, 26.364], [2.345, 19.313, 22.565], [2.342, 21.814, 30.141], [0.004, 18.332, 19.215], [-0.007, 13.785, 19.204], [-0.001, 9.254, 19.196], [0.001, 4.696, 19.216], [-0.008, 0.159, 19.17], [2.184, 2.815, 19.151], [2.18, 20.99, 19.152], [2.19, 16.452, 19.166], [2.179, 11.902, 19.125], [2.187, 7.37, 19.154], [2.186, 16.102, 16.234], [2.186, 11.559, 16.234], [2.186, 7.015, 16.234], [2.186, 2.471, 16.234], [2.186, 20.646, 16.234], [0.0, 0.517, 16.246], [0.0, 18.691, 16.246], [0.0, 14.147, 16.246], [0.0, 9.604, 16.246], [0.0, 5.06, 16.246], [0.0, 14.03, 13.12], [0.0, 9.486, 13.12], [0.0, 4.943, 13.12], [0.0, 0.399, 13.12], [0.0, 18.574, 13.12], [2.186, 21.162, 13.05], [2.186, 16.619, 13.05], [2.186, 12.075, 13.05], [2.186, 7.532, 13.05], [2.186, 2.988, 13.05], [2.186, 11.958, 9.927], [2.186, 7.414, 9.927], [2.186, 2.871, 9.927], [2.186, 21.045, 9.927], [2.186, 16.502, 9.927], [0.0, 19.09, 9.938], [0.0, 14.547, 9.938], [0.0, 10.003, 9.938], [0.0, 5.46, 9.938], [0.0, 0.916, 9.938], [0.0, 9.886, 7.033], [0.0, 5.342, 7.033], [0.0, 0.799, 7.033], [0.0, 18.973, 7.033], [0.0, 14.429, 7.033], [2.186, 17.018, 6.983], [2.186, 12.475, 6.983], [2.186, 7.931, 6.983], [2.186, 3.387, 6.983], [2.186, 21.562, 6.983]]}}], "notes_on_the_results": {"notes": ["in the first cell, the slab no longer has its crystal's structure, since two of its planes that were built 0.21 Å apart are now nearly level (0.01 Å apart)", "in the second cell, the slab no longer has its crystal's structure, since two of its planes that were built 0.21 Å apart are now nearly level (0.01 Å apart)", "in the slab's own method the sheet's conduction edge lies at +0.06 eV from the Fermi level, so with 0.1 eV of smearing electrons enter that band and hold the Fermi level there; the electron barrier uses HSE06's edge with its spin–orbit shift, which lies at −0.79 eV from that one", "a negative electron barrier means that there is none, and its size is overstated, by up to 0.79 eV, since in the slab's own method, which has no spin–orbit coupling, that band begins to fill so much later"]}, "run_times": ["starting structure from the learned potential PET-MAD, 2 runs (70 to 80 atoms): 24 to 25 s each on 16 vCPUs (AMD EPYC).", "r²SCAN+rVV10 relaxation in our DFT code, 2 runs (70 to 80 atoms): 1,414 to 1,600 s each on 16 vCPUs (AMD EPYC).", "r²SCAN+rVV10 single point in our DFT code, 2 runs (70 to 80 atoms): 121 to 289 s each on 60 vCPUs (Intel Xeon).", "r²SCAN+rVV10 single points on the whole and its two parts in our DFT code, 2 runs (70 to 80 atoms): 348 to 614 s each on 16 vCPUs (AMD EPYC).", "HSE06 run on the free sheet of Bi₂Te₃ for its spin–orbit shifts, without the coupling, started from r²SCAN, in our DFT code (5 atoms): 61 s on 16 vCPUs (Intel Xeon).", "HSE06 run on the free sheet of Bi₂Te₃ for its spin–orbit shifts, with the coupling, started from r²SCAN, in our DFT code (5 atoms): 1,877 s on 16 vCPUs (Intel Xeon)."]}